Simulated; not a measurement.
{"formula": "HgCd3Cl8", "space_group": "R-3m", "property": "point defect", "of": {"defect": "La on Hg's site"}, "method": {"name": "r²SCAN+rVV10 supercell at one k-point, searched from several starting structures in PBEsol, corrected for its size, and set against HSE06's band edges", "program": "VASP 6.6.1, with our DFT code for the band edges and the permittivity, and pydefect 0.10.1 for the correction"}, "notes": ["Charges from +1 to −1 were calculated, in a supercell of 48 atoms whose images lie 10.6 Å apart. There, at one mean-value k-point, away from Γ, VASP relaxed eleven defect structures with PBEsol, and then, with r²SCAN+rVV10, the best at each charge that the defect held. A relaxation stops, often at its first step in the second functional, once it is predicted to gain under 4 meV more in the first or 8 meV in the second, and that gain is counted. One that runs out of steps may have up to 50 meV left. The size correction (after Kumagai and Oba) uses a static permittivity of 4.0 to 8.5 by axis.", "Where La has a partly filled d or f shell, its levels are less sure, since r²SCAN misplaces such a shell.", "The remaining notes are on the crystal's structure and ground state.", "The gap of a halide in r²SCAN+rVV10 is typically 25 to 35% too narrow, by our tests."], "caution": "Some of these results are doubtful; see the notes after them.", "values": {"host_band_gap_eV": 3.78, "stable_charges": null, "transition_levels": [{"charges": "+1/0", "above_valence_band_eV": null, "below_conduction_band_eV": null}, {"charges": "0/-1", "above_valence_band_eV": null, "below_conduction_band_eV": null}], "formation_energy_with_fermi_level_at_valence_band_top_eV": {"+1": -1.01, "0": null, "-1": 5.52}, "formation_energy_with_fermi_level_in_mid_gap_eV": 0.88, "growth_for_these_energies": {"chemical_potentials_from_elements_at_0_K_eV": {"La": -8.31, "Hg": -0.42}, "in_equilibrium_with": ["the phases into which the crystal would decompose, in its place", "solid HgCl₂ from the Materials Project", "solid HgCl from the Materials Project", "solid LaCl₃ from the Materials Project"]}, "unpaired_electrons": {"+1": 0, "0": 1, "-1": 0}}, "structure": {"cell": {"a": 7.7, "c": 17.432}, "sites": [["Hg", "3a", 0, 0, 0], ["Cd", "9e", 0.5, 0, 0], ["Cl", "6c", 0, 0, 0.2511], ["Cl", "18h", 0.1641, 0.8359, 0.5838]], "relaxed_in": "r²SCAN+rVV10", "starting_structure": "a calculated one from the Alexandria database"}, "ground_state": {"method": "r²SCAN+rVV10", "program": "our DFT code", "energy_above_hull_meV_per_atom": 8, "magnetic_order": "none"}, "notes_on_the_results": {"notes": ["Aligned by the mean electrostatic potential, HSE06's valence-band top lies 0.55 eV below r²SCAN+rVV10's, and its conduction-band bottom 0.35 eV above r²SCAN+rVV10's, whose gap is 2.88 eV with the supercell's settings. These values leave out spin–orbit coupling, which narrows the ground state's gap by 0.04 eV. Unless it is said below, a deep level stays put while those edges move, so its depth changes by that edge's shift.", "The charges' crossing (+1/−1) lies 3.26 eV above the valence-band top.", "At a charge of +1, it has 7 Cl at 2.75 to 3.19 Å, where Hg had 6 Cl at 2.68 Å, and lies 0.9 Å off the site. At a charge of −1, it has 7 Cl at 2.71 to 3.18 Å, where Hg had 6 Cl at 2.68 Å, and lies 0.9 Å off the site. At a charge of 0 the defect has the localised electron. 50% of its orbital is on one Hg, with 47% in all on six Cl nearby. The Hg's 6 bonds to Cl, of 2.65 to 2.70 Å, lengthen by between 0.22 and 0.24 Å.", "By these energies the crystal can't form from Cl₂ at 1000 K and 1 bar (−1.20 eV for Cl), so, of the growths that its competing phases allow, the one that needs the least of that gas is taken, whether or not it is the best. These energies put the crystal 8 meV per atom above its competing phases of other formulas, which is within the functional's error, so it is taken as level with them, which narrows the chemical potentials' range or fixes them.", "The following capture's numbers are only for information, and aren't settled, since the energy of one of its two charges isn't. At a charge of 0 the defect can capture a hole from the valence-band top, which frees 2.90 eV. The atoms then move, by 4.0 amu^½ Å in mass-weighted distance, and give 1.12 eV to phonons, so the emission peaks at 1.78 eV. Of that relaxation, 0.24 eV is the correction for the cell's size, mostly for the ions' polarisation beyond it. The motion and its forces are only those within the cell. By the forces that set off that motion, the phonons' mean energy is 21 meV, and so the Huang–Rhys factor is 53. That makes the band 0.36 eV wide at half its height in the cold, and 0.58 eV at 300 K. The two states' parabolas cross 0.71 eV up, which is the classical barrier to capture without light. Any error in HSE06's gap passes into these energies.", "At a charge of 0 the electron is loosely trapped. In our tests such ones came out up to 1.1 eV deeper than in HSE06, so that charge's energy and levels aren't settled.", "These numbers aren't settled, and are only for information. The charges that came out stable are +1, 0 and −1. With the Fermi level at the valence-band top, the formation energy came out at 1.89 eV at a charge of 0. A localised carrier's energy is from an orbital of the distorted cell without it, and moves with its band edge from r²SCAN to HSE06. Counted from the valence-band top, the runs put the level (+1/0) at 2.90 eV and the level (0/−1) at 3.63 eV.", "With the Fermi level less than 1.01 eV above the valence-band top its energy is below zero, so it would form until it had pushed the Fermi level back.", "Only the nearest neighbours are listed, so longer bonds may be left out. HSE06 often makes so wide a gap too narrow, by a few tenths of an eV or, in the widest, by over 2 eV, so levels may lie further from one edge or both than is given, and one just inside the true gap may be missed. The edges' error also passes into the formation energies of charged states, and of those with a shallow or localised carrier."], "on_the_method": {"known_error": "Twenty donors' levels were 0.15 eV from measured ones on average, but the seven deeper than 0.1 eV were 0.4 off and the worst 1.4; formation energies were 0.5 eV off for Schottky and Frenkel pairs, nearly all in halides, and a like calculation of neutral oxygen vacancies was 0.8 eV off."}}, "run_times": {"this_property": ["Our DFT code, r²SCAN single point, 2 runs (12 atoms): 9 s (50 k-points) and 17 s (5×5×5 k-mesh) on 4 vCPUs (Intel Xeon).", "Our DFT code, r²SCAN single point with band energies, 3 runs (12 atoms): from 5 s (50 k-points, bands at 4 k-points) to 10 s (50 k-points, bands at 49 k-points) on 4 vCPUs, summing to 23 s.", "Our DFT code, HSE06 single point with band energies (12 atoms, 50 k-points, bands at 1 k-point): 35 s on 16 vCPUs (AMD EPYC).", "Our DFT code, r²SCAN DFPT Γ-point phonons, permittivity and Born charges with their ground state (12 atoms, 4×4×4 k-mesh, further k-points of its own for the field's response): 29 s on 16 vCPUs (AMD EPYC).", "pydefect, finite-size charge corrections, 16 runs: 2 to 3 s each on 4 vCPUs, summing to 35 s.", "Its runs, timed or not, include those on the perfect crystal, and any on an element, but not those behind its hull of competing phases."]}}